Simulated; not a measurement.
{"formula": "KMo3O9", "space_group": "P-1", "property": "relaxed structure and ground state", "method": {"name": "PBE+U (U = 4.38 eV on Mo)", "program": "dft", "in_general": "The crystal is relaxed with density functional theory in a plane-wave PAW code, using PBE+U, with spin. That is PBE, a GGA functional, with Dudarev's U of 2.4 eV on V, 2.8 eV on Cr, 3.9 eV on Mn, 3.5 eV on Fe, 3.32 eV on Co, 6.2 eV on Ni, 4.38 eV on Mo and 6.2 eV on W. DFT starts from a learned potential's guess (PET-MAD or PET-OMat) where that lies near the starting structure, and from the starting structure too where the guess goes far. A few collinear magnetic orders are tried wherever a moment survives, and the relaxation keeps the starting symmetry unless such an order, or an order of the orbitals, lowers it. All this is at 0 K, for perfectly ordered crystals, without zero-point energy, spin–orbit coupling or long-range dispersion forces. Each U acts on the metal's d orbitals, made orthogonal to its neighbours' orbitals. The values are those that Wang et al. use (2021, Sci. Rep. 11, 15496), but we refitted V's, Cr's and Fe's to measured enthalpies, since theirs act on other orbitals and are too strong on these. With a U the d electrons can settle in several states. So where a magnetic ion's electrons have a choice of orbitals, or a magnet has little or no gap, the DFT code searches for the lowest state within the cell. Where its orbitals have less symmetry than the crystal, the atoms are free to follow.", "caveats": ["The reference energies of O₂, F₂, Cl₂ and each metal with a U, and most values of U, were fitted to measured formation enthalpies, which may have included this crystal's."]}, "caution": "Some of these results are doubtful; see the notes after them.", "values": {"volume_Å3_per_atom": 15.06, "density_g_per_cm3": 3.99, "formation_energy_eV_per_atom": -2.019, "band_gap_eV": 2.03, "least_direct_gap_eV": 2.11, "magnetic_order": "antiferromagnetic", "net_spin_moment_μB_per_formula_unit": 0.0, "largest_atomic_spin_moment_μB": 0.39}, "structure": {"cell": {"a": 6.498, "b": 7.742, "c": 8.672, "alpha": 63.94, "beta": 87.66, "gamma": 88.94}, "sites": [["K", "2i", 0.155, 0.2957, 0.4106], ["Mo", "2i", 0.2571, 0.3205, 0.8923], ["Mo", "2i", 0.2733, 0.8057, 0.882], ["Mo", "2i", 0.3689, 0.8797, 0.2363], ["O", "2i", 0.0017, 0.2543, 0.998], ["O", "2i", 0.1115, 0.8528, 0.293], ["O", "2i", 0.1957, 0.4283, 0.6817], ["O", "2i", 0.1992, 0.8888, 0.677], ["O", "2i", 0.2957, 0.5285, 0.9342], ["O", "2i", 0.3062, 0.042, 0.9227], ["O", "2i", 0.4125, 0.1536, 0.1617], ["O", "2i", 0.4217, 0.6883, 0.1538], ["O", "2i", 0.4929, 0.7847, 0.4266]], "relaxed_in": "PBE+U (U = 4.38 eV on Mo)", "starting_structure": "a measured one from the Crystallography Open Database", "before_relaxation": {"space_group": "C2/m", "cell": {"a": 14.299, "b": 7.737, "c": 6.394, "beta": 92.62}, "sites": [["K", "4i", 0.183, 0, 0.8351], ["Mo", "4i", 0.377, 0, 0.3594], ["Mo", "8j", 0.0601, 0.2396, 0.269], ["O", "4g", 0, 0.2415, 0], ["O", "4i", 0.0401, 0, 0.2951], ["O", "4i", 0.2739, 0, 0.4824], ["O", "4i", 0.3473, 0, 0.0967], ["O", "4i", 0.4615, 0, 0.6897], ["O", "8j", 0.0835, 0.2622, 0.5911], ["O", "8j", 0.1726, 0.2412, 0.2037]]}}, "measured": ["The calculation began from the structure of COD 7221173 (Zeitschrift für Naturforschung B 32, 365, 1977)."], "notes_on_the_results": {"notes": ["Relaxed KMo₃O₉: space group P-1, 26 atoms in the primitive cell, 15.06 Å³ per atom, 3.99 g/cm³", "The crystal began in space group C2/m with 26 atoms in the primitive cell, and lost some of that symmetry.", "Neighbours: K has 8 O at 2.66 to 3.34 Å [3 more O at 3.79 to 3.90 Å]. Mo1 has 6 O (3 at 1.70 to 1.83, 2 at 2.07 to 2.11 and 1 at 2.37 Å) [MoO₆ octahedron, uneven bonds, angles 72 to 101°]. Mo2 has 6 O (1 at 1.69, 4 at 1.99 to 2.07 and 1 at 2.36 Å) [MoO₆ octahedron, uneven bonds, angles 73 to 106°]. Mo3 has 6 O (2 at 1.71, 2 at 1.93 to 1.95 and 2 at 2.41 to 2.49 Å, the nearest two 105° apart) [MoO₆ octahedron, uneven bonds, angles 71 to 105°]. O1 and O5 have 2 Mo at 1.82 to 1.99 Å (154 to 177° apart). O2 and O9 have 1 Mo at 1.71 Å and 1 K at 2.66 to 2.84 Å. O3 and O4 have 1 Mo at 1.69 to 1.70 Å and 2 K at 2.97 to 3.02 Å. O6 has 4 Mo (2 at 2.03 to 2.07 and 2 at 2.41 to 2.49 Å, the nearest two 158° apart). O7 has 3 Mo (1 at 1.95, 1 at 2.07 and 1 at 2.37 Å, the nearest two 105° apart) and 1 K at 3.22 Å. O8 has 3 Mo (1 at 1.93, 1 at 2.11 and 1 at 2.36 Å) and 1 K at 3.34 Å. The shortest Mo–Mo distance is 3.20 Å.", "Formation energy: −2.019 eV per atom, from bcc K (space group Im-3m), Mo's fitted energy and O₂'s fitted energy.", "Magnetism: antiferromagnetic, with no net moment. Spins are opposed in all of the Mo2–Mo2 pairs at 5.17 Å and in all at 5.31 Å. The spins form alternating (100) layers, 2.9 to 3.5 Å apart. The moments within atomic spheres, whose radii are about 0.4 of each atom's shortest bond and so grow with it, are Mo2 ±0.39, O5 ±0.03, O4 ±0.07 μB.", "This is the lowest state found from 22 collinear starts. On the structure relaxed from parallel spins, rougher runs with fewer k-points give the states these energies in meV per magnetic atom, by the share of Mo2–Mo2 pairs that are opposed: none at 5.18 Å, none at 5.29 Å, all at 5.51 Å, all at 6.50 Å and none at 6.53 Å, −42; none at 5.18 Å, none at 5.29 Å, all at 5.51 Å, all at 6.50 Å and all at 6.53 Å, −42; this order (all at 5.18 Å, all at 5.29 Å, all at 5.51 Å, none at 6.50 Å and all at 6.53 Å), −42; all at 5.18 Å, all at 5.29 Å, all at 5.51 Å, none at 6.50 Å and none at 6.53 Å, −42; parallel, 0. With each relaxed and with the full k-points, this state lies 46 meV per magnetic atom below parallel spins. The order that is lowest in the list has no final run to set against this one, so the pattern of the opposed spins is in doubt. The list leaves out further states, from −33 up. The atoms that count as magnetic here are 1/3 of the Mo.", "Occupations of the d shells' natural orbitals, out of 1 for each spin, with U = 4.38 eV on Mo: Mo3, 0.43, 0.42, 0.39 × 2, 0.38 in both spins; Mo1, 0.42 × 2, 0.39, 0.38, 0.37 in both spins; Mo2, majority 0.93, 0.42, 0.38, 0.37, 0.34 and minority 0.39, 0.34, 0.33, 0.32, 0.19.", "These electrons may settle in several states, and this is the lowest that a search found in this cell. Their orbitals have less symmetry than the starting structure, and the atoms were free to follow.", "Band gap (PBE+U): 2.03 eV, indirect, from the zone-boundary point k = (0, 0.5, 0.5) to the zone-boundary point k = (0, 0, 0.5). The least direct gap is 2.11 eV, at a point near k = (0.07, 0.42, 0.53). Here k is in the reciprocal axes of the conventional cell."], "on_the_method": {"caveats": ["The order that is lowest in the list has no final run to set against this one, so the pattern of the opposed spins is in doubt."]}}, "run_times": {"this_calculation": ["The learned potential PET-MAD, first guess at the structure, which DFT may not use (26 atoms): 11 s on 4 vCPUs (Intel Xeon).", "PBE+U single point, 2 runs (26 atoms, spin-polarised): 26 s (30 k-points) and 27 s (48 k-points, light settings) on 4 vCPUs (AMD EPYC).", "PBE+U search for the lowest filling of the orbitals, 2 runs (26 atoms, spin-polarised, light settings): 12 s (8 k-points) and 3.5 min (9 k-points) on 4 vCPUs (AMD EPYC).", "PBE+U single point, 24 runs (spin-polarised): from 6 s (26 atoms, 3×3×3 k-mesh, light settings) to 44 s (26 atoms, 120 k-points) on 16 vCPUs, summing to 6.6 min.", "PBE+U single point, 8 runs (26 atoms, light settings): from 11 s (3×3×3 k-mesh) to 16 s (24 k-points, spin-polarised) on 4 vCPUs (AMD EPYC), summing to 1.9 min.", "PBE+U relaxation, 7 runs: from 15 s (26 atoms, 30 k-points, 11 steps) to 2.1 min (26 atoms, 120 k-points, spin-polarised, 12 steps) on 16 vCPUs, summing to 6.1 min.", "PBE+U single point with band energies, 2 runs (26 atoms, 120 k-points, spin-polarised): 61 s (bands at 82 k-points) and 69 s (bands at 125 k-points) on 16 vCPUs (AMD EPYC).", "Together these used 4.4 vCPU-hours."]}}